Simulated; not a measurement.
{"fragment": "SiH2Cl", "formula": "SiH2Cl", "covered_by": "W*, 23 in the cell, or 18.5 a nm²", "face": "tetragonal WSi₂(112)", "about": "Part of a network of reactions for the thermal atomic layer deposition of WSi2 on itself. The slab was cut from the crystal at rev-vdW-DF2's lattice (a = 3.226, c = 7.858 Å), and is 8.4 Å thick, with its lowest 57% of atoms held and Si outermost. In rev-vdW-DF2 it had the lowest surface energy of 19 endings of 9 low-index faces that aren't polar, each in its smallest cell, at chemical potentials midway between those of the film's equilibria with its two neighbouring solids. In rev-vdW-DF2's tests of this slab with Cl, CO and an adatom, a finer k-mesh than the energies' moved an energy of adsorption by up to 0.005 eV (0.3%), a wider cell (where the site was the same) by 0.04 eV (2.4%), and more held layers by 0.09 eV (5.5%), where the percentages are of those energies' mean size. Its outer atoms shift off their symmetric places, in patterns that lie within 0.02 eV a cell of one another. The film is taken to be this form of the crystal, though it may grow in another, or be amorphous.", "method": "Plane-wave PAW DFT in our DFT code. rev-vdW-DF2 made the structures and vibrations, from starts that learned potentials proposed, and r²SCAN+rVV10, optB88-vdW and RPBE are single points on those structures. optB88-vdW is close kin to rev-vdW-DF2, so their agreement shows little. RPBE has no dispersion, so it binds large fragments too weakly, to the slab and to each other. A star marks what is adsorbed. Energies are electronic, with no zero-point energy unless they say so. PET-MAD ran with D3 dispersion. The slab is W24Si60, with its lowest 48 atoms held, in a cell of 1.24 nm² by 27.5 Å, with a dipole correction. Its k-mesh is 2×2 shifted for structures and 3×3 for energies, which are extrapolated from a Gaussian smearing of 0.2 eV. Each energy had a search for lower electronic states. rev-vdW-DF2's also tested for a magnet, and the other methods have spin only where it found one. In a bond or a structure the slab's atoms are marked (s) and the layer's (l), and z is from the slab's highest atom under the layer alone. Atoms count as bonded within 1.22 times the sum of their covalent radii plus 0.1 Å, and hollows of different stacking aren't told apart. Wavenumbers are with the slab held still, so by the reduced mass the stretch of a bond to one of its atoms is too low, by up to about half where that atom is much the lighter. The layer is held still too, so the stretch of a heavy atom's bond to one of its light atoms can be several times too low. The layer serves as the surface. Its atoms stay near their places in the lowest arrangement found in which all touch the slab, and none of the slab's moves by over about 1.8 Å. Each energy is taken against that layer alone. Whatever the equation names is added to the whole layer. Whether such a layer would form, or last at a process's temperature, isn't tested here.", "the_layer_alone_in_rev-vdW-DF2": {"copies_by_their_bonds": {"W to 1 Si": 8, "W to 5 Si and 2 W": 5, "W to 2 Si": 4, "W to 3 Si and 1 W": 3, "W to 2 Si and 1 W": 2, "W to 5 Si and 1 W": 1}, "contacts_of_bonding_length_between_copies": {"W–W": 73}}, "known_errors": ["Against 9 binding energies of H, O and small molecules on Ru, Rh and Ir, derived from measurements, the mean absolute error was 0.33 eV (29% of the mean size) in rev-vdW-DF2, 0.49 (43%) in r²SCAN+rVV10, 0.33 (29%) in optB88-vdW and 0.29 (25%) in RPBE. In rev-vdW-DF2, all of them were too strong. RPBE's error is mostly that of NH₃ and two alkanes, which it binds too weakly or not at all. In rev-vdW-DF2, 7 differences between them of over 0.2 eV (0.61 on average) were 25% off, and 100% had the right sign. So rev-vdW-DF2 missed our pass mark (0.2 eV and 25%, with differences under 50% off and 85% right in sign). Trends between faces are barely tested. No measured case had a halogen, a precursor or a large ligand, or was on Mo or a compound.", "That check is of clean faces. Among spectators only two values were checked, water's binding among O on Ru and CO's barrier to burning among O on Rh (with 0.44 of a layer, against the measured 0.5), and the mean absolute error was 0.18 eV (20% of the mean size) in rev-vdW-DF2, 0.33 (37%) in r²SCAN+rVV10, 0.18 (21%) in optB88-vdW and 0.27 (30%) in RPBE. These are too few for a pass.", "A lower arrangement may exist. A fragment that is no step's reactant has seldom had such a start.", "Of 161 random states and tops on covered faces, a search twice as long from another seed found one lower by over 0.1 eV for 29 (18%), by 1.12 eV at most, and only a higher one for 25. It found one for 1 of the 2 that had none.", "In 14 random cases with no spin in the narrower cells, VASP's r²SCAN+rVV10 gave the saddles' heights over their two ends within 0.008 eV of this program's on average (1.0% of their mean size), and 0.04 eV at worst."], "search": "The learned potential PET-MAD relaxed 40 starts, and then 16 changes to the lowest. Another learned potential relaxed the lowest again, with more starts. DFT relaxed 5 of the proposed structures.", "reaction": "SiH4(g) + HCl(g) → SiH2Cl* + 1.5 H2(g)", "its_energy_eV": {"covered": {"rev-vdW-DF2": -3.79, "r²SCAN+rVV10": -4.16, "optB88-vdW": -3.76, "RPBE": -3.09, "range": "1.07 eV, 29% of their mean size (0.40 eV without RPBE)", "signs": "agree"}, "clean": {"rev-vdW-DF2": -1.7, "r²SCAN+rVV10": -1.8, "optB88-vdW": -1.76, "RPBE": -1.2}}, "rise_from_the_clean_face_eV": {"rev-vdW-DF2": -2.09, "r²SCAN+rVV10": -2.36, "optB88-vdW": -2.0, "RPBE": -1.89, "range": "0.47 eV, 23% of their mean size (0.36 eV without RPBE)", "signs": "agree"}, "in_rev-vdW-DF2": {"bonded": "Si to 2 W; H to 1 W; Cl to 1 W", "bonded_on_the_clean_face": "Si to 1 Si", "bonds_to_the_slab_Å": {"Si1–W(l)": [2.42, 2.66], "H2–W(l)": [1.9], "Cl4–W(l)": [2.46]}, "own_bonds_Å": {"Si1–H2": 1.7, "Si1–H3": 1.5, "Si1–Cl4": 2.36}, "bader_charge_e": -0.61, "bader_charges_e": {"Si1": 1.25, "H2": -0.58, "H3": -0.62, "Cl4": -0.66}, "work_function_eV": {"the_layer_alone": 4.53, "with_it": 4.55}, "wavenumbers_cm-1": "62 90 177 194 256 337 466 577 699 1153 1407 2107", "structure_Å": "Si1 0.00 0.00 4.24; H2 -0.16 1.69 4.22; H3 0.43 -0.05 5.67; Cl4 -2.22 -0.51 4.85; W(l) 0.64 -0.87 2.07; W(l) 0.26 1.88 2.38; W(l) -2.58 -1.15 2.51"}, "doubts": ["Some of these results are doubtful; see the notes after them."], "notes_on_the_results": {"doubts": ["In rev-vdW-DF2 2 of 5 starts of SiH2Cl* didn't stay as they were. The lowest of those became Cl* + 2 H* + Si*, 2.15 eV below the given state, which may be short-lived.", "The layer itself may not last. In rev-vdW-DF2 a structure of it in which a copy rose out of contact with the slab lay 0.14 eV lower, and was set aside."]}, "run_times": ["a search for a fragment's layers with the learned potential PET-MAD (112 atoms): 5,081 s on 16 vCPUs (AMD EPYC).", "anneals by molecular dynamics, and relaxations with a learned potential, and not DFT (107 atoms): 39 s on one shared H100.", "relaxations with a learned potential, and not DFT, 2 runs (107 to 111 atoms): 2 to 17 s each on one shared H100.", "rev-vdW-DF2 relaxation of a slab in our DFT code, 9 runs (107 to 111 atoms): 163 to 434 s each on 16 vCPUs (AMD EPYC, Intel Xeon).", "rev-vdW-DF2 single point on a slab in our DFT code, with a search for lower electronic states, 5 runs (107 to 111 atoms): 27 to 557 s each on 16 vCPUs (AMD EPYC, Intel Xeon).", "a search for a fragment's poses with the learned potential PET-MAD (111 atoms): 318 s on 16 vCPUs (Intel Xeon).", "r²SCAN+rVV10 single point on a slab in our DFT code, with a search for lower electronic states, 2 runs (107 to 111 atoms): 347 to 396 s each on 16 vCPUs (Intel Xeon).", "optB88-vdW single point on a slab in our DFT code, with a search for lower electronic states, 2 runs (107 to 111 atoms): 53 to 109 s each on 16 vCPUs (AMD EPYC, Intel Xeon).", "RPBE single point on a slab in our DFT code, with a search for lower electronic states, 2 runs (107 to 111 atoms): 47 to 78 s each on 16 vCPUs (AMD EPYC, Intel Xeon).", "rev-vdW-DF2 force constants of an adsorbate by finite differences in our DFT code (111 atoms): 410 s on 16 vCPUs (AMD EPYC)."]}